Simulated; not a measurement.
{"formula": "Ba3Cu2Zn4", "space_group": "P-6m2", "property": "plasma frequency and Fermi velocity", "method": {"name": "r²SCAN", "program": "The DFT code and BoltzTraP2 26.3.1", "known_error": "In our tests on 28 metals, its plasma frequencies missed the measured ones by 13% in the median and were mostly too high, most of all in the magnets Fe and FeSn, at 1.7 and 2.6 times the measured."}, "notes": ["BoltzTraP2 interpolated the bands from 616 irreducible k-points. The sums over the Fermi surface are at 300 K, without spin–orbit coupling. The plasma frequency is Drude's, unscreened. All electrons are taken to have one mean free path λ, which isn't calculated. Correlations that make electrons heavier are left out."], "values": {"plasma_frequency_eV": 3.73, "rms_fermi_velocity_1e5_m_per_s": 5.17, "resistivity_times_mean_free_path_1e-16_ohm_m2": 20.4, "lowest_plasma_frequency_eV": 2.84, "highest_plasma_frequency_eV": 4.11, "resistivity_times_mean_free_path_along_best_axis_1e-16_ohm_m2": 17.1, "resistivity_times_mean_free_path_along_worst_axis_1e-16_ohm_m2": 33.8}, "structure": {"cell": {"a": 4.504, "c": 27.669}, "sites": [["Ba", "2g", 0, 0, 0.0771], ["Ba", "2g", 0, 0, 0.2502], ["Ba", "2g", 0, 0, 0.4146], ["Cu", "1c", "1/3", "2/3", 0], ["Cu", "1e", "2/3", "1/3", 0], ["Cu", "2h", "1/3", "2/3", 0.3323], ["Zn", "1d", "1/3", "2/3", 0.5], ["Zn", "1f", "2/3", "1/3", 0.5], ["Zn", "2h", "1/3", "2/3", 0.1642], ["Zn", "2i", "2/3", "1/3", 0.1644], ["Zn", "2i", "2/3", "1/3", 0.3324]], "relaxed_in": "r²SCAN", "starting_structure": "a calculated one from the Alexandria database"}, "ground_state": {"method": "r²SCAN", "program": "dft", "energy_above_hull_meV_per_atom": 52, "magnetic_order": "none"}, "notes_on_the_results": {"notes": ["The plasma frequency is 4.11 eV in the ab plane and 2.84 along c, with a root mean square of 3.73. On their own k-mesh, these sums have 0.54 states per eV and atom at the Fermi level.", "The resistivity times λ is 17.1 × 10⁻¹⁶ Ω m² in the ab plane and 33.8 along c, with a harmonic mean of 20.4."]}, "run_times": {"this_property": ["r²SCAN single point with band energies, 9 runs (18 atoms, 162 k-points): from 18 s (bands at 28 k-points) to 4.6 min (bands at 320 k-points) on 16 vCPUs (Intel Xeon), summing to 20 min.", "BoltzTraP2, band interpolation and Boltzmann transport, 5 runs (18 atoms, 14 bands): from 8 s (54 irreducible k-points) to 13 s (616 irreducible k-points) on 4 vCPUs (AMD EPYC), summing to 54 s.", "Together these used 5.3 vCPU-hours."]}}